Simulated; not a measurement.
{"formula": "Na6(PO4)2·H2O", "space_group": "C2/c", "property": "band gap under pressure", "method": {"name": "r²SCAN, from cells of slightly less and more volume with the shape and atoms relaxed, at 0 K", "program": "dft", "known_error": "In our tests of r²SCAN on nine mostly stiff crystals without moments, the gap's dE/d ln V was on average 1.0 eV from the measured one and its dE/dP 7 meV per GPa, though a soft crystal's error per GPa can be many times that."}, "notes": ["The remaining notes are on the crystal's structure and ground state.", "The gap in r²SCAN is typically 20 to 30% too narrow, by our tests."], "values": {"gap_slope_with_pressure_meV_per_GPa": 114, "gap_slope_with_log_volume_eV": -6.01, "least_direct_gap_slope_with_log_volume_eV": -6.01, "hydrostatic_bulk_modulus_GPa": 52.6}, "structure": {"cell": {"a": 9.546, "b": 5.397, "c": 16.839, "beta": 102.96}, "sites": [["Na", "8f", -0.0008, 0.0951, 0.0984], ["Na", "8f", 0.1485, 0.3311, 0.7845], ["Na", "8f", 0.1839, 0.4731, 0.9519], ["H", "8f", 0.0834, 0.1522, 0.2718], ["P", "8f", 0.1576, 0.3868, 0.6131], ["O", "4e", 0, 0.0434, 0.25], ["O", "8f", 0.0314, 0.4774, 0.6488], ["O", "8f", 0.1014, 0.2332, 0.5349], ["O", "8f", 0.245, 0.3883, 0.0936], ["O", "8f", 0.2427, 0.2825, 0.3241]], "relaxed_in": "r²SCAN", "starting_structure": "a measured one from the Crystallography Open Database"}, "ground_state": {"method": "r²SCAN", "program": "dft", "energy_above_hull_meV_per_atom": 0, "band_gap_eV": 5.38, "magnetic_order": "none"}, "notes_on_the_results": {"notes": ["With 2% less and more volume (steps of 0.02 in ln V), and the shape and atoms relaxed, the pressure changes by +1.11 and −0.99 GPa, which is a bulk modulus of 52.6 GPa. Each 1% of volume changes a by 0.47%, b by 0.25% and c by 0.29%, and the angles too.", "The r²SCAN gap changes by +116 meV when squeezed and by −124 meV when stretched, so dE/d ln V is −6.01 eV and dE/dP is 114.4 meV per GPa.", "The gap stays direct, so the least direct gap has nearly the same slope."]}, "run_times": {"this_property": ["r²SCAN relaxation in a fixed cell, 9 runs (38 atoms, 98 k-points): from 18 s (2 steps) to 44 s (7 steps) on 16 vCPUs (AMD EPYC), summing to 4.5 min.", "r²SCAN single point with band energies, 3 runs (38 atoms, 24 k-points, bands at 34 k-points): 9 s each on 16 vCPUs (AMD EPYC), summing to 27 s.", "Together these used 80 vCPU-minutes."]}}